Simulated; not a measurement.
{"formula": "RhGe4P4", "space_group": "P1", "property": "optical response and colour of a metal", "method": {"name": "r²SCAN", "program": "dft", "known_error": "In our tests on 21 metals, its reflectance near 633 nm missed the measured one by 4 percentage points in the median, but by 19 to 28 in copper, TiN and AuAl₂, and in an earlier test by 38 in VN."}, "notes": ["The spectrum is that of independent particles, without local fields or spin–orbit coupling. The free electrons' damping isn't calculated, but taken as 0.1 eV. The transitions between bands are smeared by 0.1 eV, and their lifetimes, which would smooth peaks and dips, are left out.", "A reflectance is a flat surface's at normal incidence, and the colour is that of its mirror reflection in daylight. They and ε are means over polarisations. The film is free-standing and has that mean ε, and the sunlight is AM1.5G. The sphere is far smaller than the wavelength, and a value for a range is a mean over photon energy.", "The lowest plasmon is taken as the first energy at which ε₁ rises through zero with an ε₂ under 2, or under 5 if that zero is sharp. The strongest peak of energy loss can lie far higher. Over 8 eV ε₁ often grazes zero, so the plasmon can be many eV wide, and another zero could have counted. Its energy hasn't been tested against measurement."], "values": {"unscreened_plasma_energy_of_free_electrons_eV": 3.1, "least_unscreened_plasma_energy_over_polarisations_eV": 2.63, "polarisation_of_plasmon_and_onset": "in the direction in which the crystal conducts best", "lowest_plasmon_eV": 18.77, "interband_onset_eV": null, "reflectance_percent": {"450 nm": 45, "550 nm": 43, "633 nm": 36, "650 nm": 34}, "permittivity_at_633_nm": {"ε1": 15, "ε2": 4.3}, "interband_ε2": {"0.5 eV": 22, "0.75 eV": 15, "1 eV": 11, "1.25 eV": 6.2, "1.5 eV": 4.3, "2 eV": 4.4, "3 eV": 16, "5 eV": 15}, "colour_CIELAB": {"L*": 71, "a*": -5, "b*": -4, "C*": 7}, "sunlight_absorbed_by_an_opaque_piece_percent": 60, "daylight_through_a_10_nm_film_percent": 34, "width_of_hyperbolic_range_eV": 0.0, "absorption_of_a_small_sphere_in_water_um2_per_um3": {"400 to 700 nm": 5.7, "700 to 1350 nm": 6.7}, "mean_interband_ε2_from_800_to_2500_nm": 11}, "structure": {"cell": {"a": 5.126, "b": 5.859, "c": 6.358, "alpha": 84.93, "beta": 68.49, "gamma": 70.4}, "sites": [["Rh", "1a", 0, 0, 0], ["Ge", "1a", 0.2359, 0.3349, 0.4261], ["Ge", "1a", 0.355, 0.5805, 0.8817], ["Ge", "1a", 0.669, 0.7638, 0.2254], ["Ge", "1a", 0.8382, 0.9659, 0.6856], ["P", "1a", 0.1566, 0.0086, 0.3105], ["P", "1a", 0.3286, 0.2146, 0.7624], ["P", "1a", 0.6328, 0.3939, 0.1181], ["P", "1a", 0.7646, 0.6328, 0.5656]], "relaxed_in": "r²SCAN", "starting_structure": "a calculated one from the Open Quantum Materials Database"}, "ground_state": {"method": "r²SCAN", "program": "dft", "energy_above_hull_meV_per_atom": 81, "magnetic_order": "none"}, "notes_on_the_results": {"notes": ["The free electrons' plasma energy is 3.10 eV (3.6 at 58° from b, 3.0 at 32° from c and 2.6 at 37° from b). The plasmon is given for light polarised in the direction in which the crystal conducts best. That polarisation's ε₁ first rises through zero at 1.14 eV, but with an ε₂ of 9.3 that is too damped to count as a plasmon. The lowest zero that is sharp, or has little loss, is the plasmon at 18.77 eV.", "Up to 8 eV, the mean ε₂ of the transitions between bands has a local peak of 19 at 4.0 eV. For light polarised in the direction in which the crystal conducts best, the ε₂ of the transitions between bands is already over 1 at 0.3 eV, the lowest energy that is looked at, so no onset is given. A clear window, in which it stays under 1 just above the plasmon, is looked for only where the plasmon lies under 5 eV.", "At 633 nm, depending on the polarisation, the reflectance runs from 32 to 40%, a contrast of 8 points.", "Between 0.5 and 5 eV, a small sphere of it in water absorbs with its most prominent peak at 1.20 eV, where its cross-section for each volume is 11 μm² per μm³ and ε is −0.15 + 7.3i for the polarisation that absorbs most. By 5 eV that cross-section has risen further, to 34. The sphere's plasmon needs ε₁ near −3.5 and a small ε₂.", "From 4.18 eV to 5.01 eV, ε₁ is negative for one polarisation and positive for another, and that is the widest of several such stretches. But to count as hyperbolic it has to be larger in size than ε₂ in both, and no such range is 0.05 eV wide. Within that stretch it comes nearest at 4.41 eV, where ε is −2.9 + 19i at 49° from a and 2.7 + 17i at 4° from b."]}, "run_times": {"this_property": ["r²SCAN single point with independent-particle optics (9 atoms, 432 k-points, 102 bands, k·p interpolation between the k-points): 52 s on 16 vCPUs (AMD EPYC)."]}}